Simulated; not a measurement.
{"formula": "CdSnBi2", "space_group": "I-42d", "property": "electric field gradients and quadrupole couplings", "method": {"name": "r²SCAN+rVV10", "program": "dft", "known_error": "In our tests on 74 crystals, 83 quadrupole couplings of various elements lay typically 10% from the measured ones, and within 25% four times in five, though small ones can be far off."}, "notes": ["The gradients are for atoms at rest. Vzz is the tensor's principal value of largest size. A coupling is the size of eQVzz/h, for the isotope's tabulated quadrupole moment Q (Stone, IAEA, INDC(NDS)-0833, 2021, and for Bi arXiv:2503.19488). The gradients are calculated with harder PAW data than usual, which can change the gradients at elements other than Bi by about a tenth.", "Spin–orbit coupling is left out, which can move the gradients at and beside Sn and Bi. In our tests it moved some heavy elements' by next to nothing, and Bi's in Bi₂Se₃ by over half."], "caution": "Some of these results are doubtful; see the notes after them.", "values": {"sites": {"Cd": {"Vzz_1e21_V_per_m2": 0.9, "asymmetry": 0.0}, "Sn": {"Vzz_1e21_V_per_m2": 0.84, "asymmetry": 0.0}, "Bi": {"Vzz_1e21_V_per_m2": -51.0, "asymmetry": 0.62, "Vzz_axis": "at 35° to its shortest bond (to Cd)", "isotope": "209Bi", "quadrupole_coupling_size_MHz": 521, "highest_NQR_line_MHz": 84.0}}}, "structure": {"cell": {"a": 6.724, "c": 13.279}, "sites": [["Cd", "4a", 0, 0, 0], ["Sn", "4b", 0, 0, 0.5], ["Bi", "8d", 0.2459, 0.25, 0.125]], "relaxed_in": "r²SCAN+rVV10", "starting_structure": "a calculated one from the Alexandria database"}, "ground_state": {"method": "r²SCAN+rVV10", "program": "dft", "energy_above_hull_meV_per_atom": 82, "magnetic_order": "none"}, "notes_on_the_results": {"notes": ["By Löwdin's projections, Bi's p orbital along the axis of Vzz holds 1.50 electrons, and the two across it 1.11 each on average. These counts move charge from anions to cations, so they compare only between sites with like neighbours, and to about 0.03 electron. In our tests such counts followed large changes of a gradient, but not always those of about 10%.", "At Cd and Sn, a coarser mesh of k-points may change the gradient by up to a quarter, or by 0.04 × 10²¹ V/m² where it is small.", "The remaining notes are on the crystal's structure and ground state.", "The ground state's bands, in r²SCAN+rVV10, touch or overlap only slightly, and that functional can close a real gap.", "Spin–orbit coupling takes the ground state's density of states at the Fermi level from 0.04 to 0.12 per eV per atom."]}, "run_times": {"this_property": ["r²SCAN+rVV10 single point with electric field gradients, 2 runs (8 atoms, 800 eV cutoff): 39 s (600 k-points) and 80 s (1,600 k-points) on 16 vCPUs (AMD EPYC).", "r²SCAN+rVV10 single point (8 atoms, 288 k-points): 40 s on 4 vCPUs (AMD EPYC).", "Together these used 34 vCPU-minutes."]}}